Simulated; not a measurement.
{"formula": "CsRbSe5", "space_group": "Cm", "property": "relaxed structure and formation energy", "method": {"name": "r²SCAN+rVV10", "program": "dft"}, "notes": ["A learned potential took the relaxation's first steps, and DFT finished it. No distortion of lower symmetry was looked for, except any that an order of spins or orbitals brings, so the crystal may be unstable against one.", "The hull is built from a list of measured and predicted phases of these elements, in the same method. Most of those were relaxed by a learned potential and then loosely by DFT, which in a few left the potential's cell as it was.", "A label such as Se1 counts that element's sites, in the structure's order.", "The formation energy is relative to bcc Cs, bcc Rb and trigonal Se.", "Our list of phases has no other structure of this formula, so none was compared.", "The gap in r²SCAN+rVV10 is typically 20 to 30% too narrow, by our tests."], "values": {"formation_energy_eV_per_atom": -0.717, "energy_above_hull_meV_per_atom": 13, "cohesive_energy_eV_per_atom": 2.88, "band_gap_eV": 1.13, "gap_is_direct": false, "least_direct_gap_eV": 1.21, "density_g_per_cm3": 4.55, "volume_Å3_per_atom": 31.98, "magnetic_order": "none", "dimensions_of_bonding": 3, "is_polar": true, "nearest_neighbours_Å": {"Se–Se": 2.36, "Rb–Se": 3.54, "Cs–Se": 3.56}, "neighbours": {"Cs": "9 Se at 3.56 to 3.75 Å [2 more Se at 4.42 Å]", "Rb": "9 Se at 3.54 to 3.70 Å", "Se1": "4 Se (2 at 2.67 and 2 at 2.72 Å), 1 Rb at 3.61 Å and 1 Cs at 3.61 Å", "Se2": "2 Se at 2.36 and 2.67 Å (106° apart), 2 Rb at 3.54 and 3.64 Å and 2 Cs at 3.61 and 3.75 Å", "Se3": "2 Se at 2.36 and 2.72 Å (105° apart), 2 Cs at 3.56 and 3.63 Å and 2 Rb at 3.61 and 3.70 Å"}, "lowest_mixture_of_other_formulas": [{"formula": "Cs2Se5", "space_group": "P2_12_12_1", "share_of_atoms": 0.5, "formation_energy_eV_per_atom": -0.75, "structure_is_from": "the Materials Project"}, {"formula": "Rb2Se5", "space_group": "P2_12_12_1", "share_of_atoms": 0.5, "formation_energy_eV_per_atom": -0.71, "structure_is_from": "the Materials Project"}], "energy_above_that_mixture_meV_per_atom": 13}, "structure": {"cell": {"a": 11.301, "b": 8.588, "c": 5.172, "beta": 116.88}, "sites": [["Cs", "2a", 0, 0, 0], ["Rb", "2a", 0.3642, 0, 0.7259], ["Se", "2a", 0.6806, 0, 0.367], ["Se", "4b", 0.1037, 0.2788, 0.6216], ["Se", "4b", 0.2623, 0.2754, 0.1132]], "relaxed_in": "r²SCAN+rVV10", "before_relaxation": {"source": "a calculated one from the Open Quantum Materials Database", "space_group": "Cm", "cell": {"a": 11.349, "b": 8.82, "c": 5.306, "beta": 116.44}, "sites": [["Cs", "2a", 0, 0, 0], ["Rb", "2a", 0.3709, 0, 0.7313], ["Se", "2a", 0.684, 0, 0.365], ["Se", "4b", 0.1094, 0.2797, 0.6234], ["Se", "4b", 0.26, 0.2787, 0.112]]}}, "notes_on_the_results": {"notes": ["The relaxed crystal is itself among the listed phases, one from OQMD.", "No moments survive from a start with parallel spins.", "The band gap is indirect, from Γ to the zone-boundary point k = (1, 0, −0.5). The least direct gap lies at the zone-boundary point k = (1, 0, −0.5). Here k is in the reciprocal axes of the conventional cell."], "on_the_method": {"known_error": "On compounds with a large volume per atom in our tests, it missed measured formation enthalpies by 0.06 eV per atom and volumes by 1.7% on average. Its competing phases and elements may have used any of our builds. Put on one zero, their energies agreed within 0.13 meV per atom in nine of ten, but about one magnetic run in fifty ended in another state."}}, "run_times": {"relaxation_and_ground_state": ["The learned potential PET-MAD, first guess at the structure, which DFT may not use (7 atoms): 14 s on 4 vCPUs (Intel Xeon).", "r²SCAN+rVV10 single point, 2 runs (7 atoms): 16 s (45 k-points, spin-polarised) and 25 s (180 k-points) on 4 vCPUs (AMD EPYC).", "r²SCAN+rVV10 relaxation (7 atoms, 45 k-points, 7 steps): 20 s on 4 vCPUs (AMD EPYC).", "r²SCAN+rVV10 single point with band energies, 2 runs (7 atoms, 45 k-points): 9 s (bands at 16 k-points) and 17 s (bands at 79 k-points) on 4 vCPUs (AMD EPYC).", "Together these used 6.7 vCPU-minutes."]}}